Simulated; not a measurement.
{"formula": "YZrBi", "space_group": "P4/nmm", "property": "electric field gradients and quadrupole couplings", "method": {"name": "r²SCAN+rVV10", "program": "dft", "known_error": "In our tests on 74 crystals, none a known magnet or with a U, 83 quadrupole couplings lay typically 10% from the measured ones, but small ones can be far off, and in four salts with nearly degenerate d orbitals Fe's Mössbauer splittings were mostly 1.6 to 3 times too large."}, "notes": ["The gradients are for atoms at rest. Vzz is the tensor's principal value of largest size. A coupling is the size of eQVzz/h, for the isotope's tabulated quadrupole moment Q (Stone, IAEA, INDC(NDS)-0833, 2021, and for Bi arXiv:2503.19488). The gradients are calculated with harder PAW data than usual, which can change the gradients at elements other than Bi by about a tenth.", "Spin–orbit coupling is left out, which can move the gradients at and beside Bi. In our tests it moved some heavy elements' by next to nothing, and Bi's in Bi₂Se₃ by over half.", "The gradients are those of the magnetic state, whose order, uneven filling of the orbitals or slight distortion can give a site a gradient or an asymmetry that the structure's symmetry forbids. Where it makes a site's atoms differ, the largest is given. An NQR line leaves out the hyperfine field of that order, which would split it.", "The remaining notes are on the crystal's structure and ground state.", "r²SCAN+rVV10 can give a metal moments that are too large, or that the real one lacks, and can choose the wrong order."], "caution": "Some of these results are doubtful; see the notes after them.", "structure": {"origin_choice": 2, "cell": {"a": 4.341, "c": 8.4}, "sites": [["Y", "2c", 0.25, 0.25, 0.353], ["Zr", "2a", 0.75, 0.25, 0], ["Bi", "2c", 0.25, 0.25, 0.7356]], "relaxed_in": "r²SCAN+rVV10", "starting_structure": "a calculated one from the Alexandria database"}, "values": {"sites": {"Y": {"Vzz_1e21_V_per_m2": -4.47, "asymmetry": 0.0}, "Zr": {"Vzz_1e21_V_per_m2": 3.15, "asymmetry": 0.0, "isotope": "91Zr", "quadrupole_coupling_size_MHz": 13.4, "highest_NQR_line_MHz": 4.02}, "Bi": {"Vzz_1e21_V_per_m2": 2.55, "asymmetry": 0.0, "Vzz_axis": "along c (towards a neighbouring Y)", "isotope": "209Bi", "quadrupole_coupling_size_MHz": 26.0, "highest_NQR_line_MHz": 4.34}}}, "ground_state": {"method": "r²SCAN+rVV10", "program": "dft", "energy_above_hull_meV_per_atom": 39, "magnetic_order": "ferromagnetic", "kind_of_order_is_decided_in_this_method": false}, "notes_on_the_results": {"notes": ["By Löwdin's projections, Bi's p orbital along the axis of Vzz holds 1.29 electrons, and the two across it 1.27 each on average. These counts move charge from anions to cations, so they compare only between sites with like neighbours, and to about 0.03 electron. In our tests an imbalance of under 0.2 electron followed the gradient poorly.", "At Y and Zr, a coarser mesh of k-points may change the gradient by up to a quarter, or by 0.04 × 10²¹ V/m² where it is small.", "The remaining notes are on the crystal's structure and ground state.", "The magnetic order is undecided, since a rougher run with opposed spins, which are slight within the atomic spheres, ended near or below parallel spins and wasn't followed up."]}, "run_times": {"this_property": ["r²SCAN+rVV10 single point with electric field gradients, 2 runs (6 atoms, spin-polarised, 800 eV cutoff): 82 s (1,210 k-points) and 92 s (2,560 k-points) on 16 vCPUs (AMD EPYC).", "r²SCAN+rVV10 single point (6 atoms, 512 k-points, spin-polarised): 48 s on 4 vCPUs (AMD EPYC).", "Together these used 50 vCPU-minutes."]}}